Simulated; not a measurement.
{"formula": "As2S3", "space_group": "P2_1/c", "property": "Seebeck coefficient against doping and temperature", "of": {"carriers": "holes"}, "method": {"name": "Boltzmann equation at a constant relaxation time, on r²SCAN's bands with spin–orbit coupling and without rVV10", "program": "The DFT code and BoltzTraP2 26.3.1", "known_error": "In our only tests with gaps over 1 eV in r²SCAN, on three oxides and TiCoSb, whose gaps reach 2.2 eV, it fell short of all 14 measured coefficients, typically by a third. Our checks add no k-points between the lines that a note describes, so a value can occasionally be off by several times what they show, above all where many bands cross near an edge, as in a supercell."}, "notes": ["Each mass is that of one parabolic band with as many holes and the same conductivity or Seebeck coefficient.", "The values without an axis are for grains of all orientations side by side. In so low a symmetry the axes are the conductivity's principal ones, which are found anew at each doping and temperature.", "While one sign of carrier conducts, the coefficient depends on how the relaxation time changes with energy, and not on its length. The second set of values has scattering in proportion to the density of states, which in doped crystals missed measurements by more, nearly always falling short, and sometimes had the wrong sign.", "The highest power factor is sought among the dopings of 10¹⁷ to 10²¹ per cm³ that give the coefficient the carriers' own sign, and leave the Fermi level within 0.5 eV of the gap.", "Doping only moves the Fermi level in the static crystal's bands, which is crude at 10²¹ per cm³. Phonon drag and polarons are left out, and whether the crystal can be so doped or so heated isn't calculated.", "The remaining notes are on the crystal's structure and ground state.", "The gap in r²SCAN+rVV10 is typically 20 to 30% too narrow, by our tests."], "values": {"net_doping_per_cm3": [1e+18, 1e+19, 1e+20, 1e+21], "seebeck_coefficient_microvolt_per_K": {"300 K": [569, 372, 182, 56], "600 K": [661, 463, 269, 107], "900 K": [722, 523, 327, 150]}, "seebeck_coefficient_with_scattering_by_density_of_states_microvolt_per_K": {"300 K": [530, 332, 143, 2], "600 K": [604, 406, 210, 33], "900 K": [654, 456, 258, 73]}, "seebeck_coefficient_by_axis_microvolt_per_K": {"best conducting": {"300 K": [566, 368, 179, 51], "600 K": [654, 456, 262, 99], "900 K": [713, 515, 319, 141]}, "second": {"300 K": [566, 369, 179, 56], "600 K": [658, 460, 266, 105], "900 K": [717, 518, 322, 144]}, "third": {"300 K": [614, 417, 225, 82], "600 K": [716, 518, 322, 146], "900 K": [775, 576, 379, 194]}}, "conductivity_over_relaxation_time_1e18_per_ohm_m_s": {"300 K": [0.024, 0.24, 2.4, 18], "600 K": [0.02, 0.2, 2.0, 15], "900 K": [0.016, 0.16, 1.5, 12]}, "conductivity_over_relaxation_time_by_axis_1e18_per_ohm_m_s": {"best conducting": {"300 K": [0.051, 0.51, 4.9, 35], "600 K": [0.041, 0.41, 4.0, 29], "900 K": [0.03, 0.3, 3.0, 23]}, "second": {"300 K": [0.017, 0.17, 1.7, 12], "600 K": [0.014, 0.14, 1.4, 10], "900 K": [0.011, 0.11, 1.0, 8.2]}, "third": {"300 K": [0.0046, 0.046, 0.5, 7.3], "600 K": [0.0058, 0.058, 0.6, 6.4], "900 K": [0.0058, 0.058, 0.58, 5.6]}}, "undoped_seebeck_coefficient_microvolt_per_K": {"900 K": 88}, "undoped_seebeck_coefficient_with_scattering_by_density_of_states_microvolt_per_K": {"900 K": 374}, "undoped_seebeck_coefficient_by_axis_microvolt_per_K": {"best conducting": {"900 K": 623}, "second": {"900 K": -210}, "third": {"900 K": -607}}, "undoped_conductivity_over_relaxation_time_1e18_per_ohm_m_s": {"900 K": 2.4e-05}, "undoped_conductivity_over_relaxation_time_by_axis_1e18_per_ohm_m_s": {"best conducting": {"900 K": 3.4e-05}, "second": {"900 K": 2.1e-05}, "third": {"900 K": 1.8e-05}}, "undoped_carriers_of_each_sign_per_cm3": {"900 K": 840000000000000.0}, "fermi_level_below_the_valence_band_top_eV": {"300 K": [-0.11, -0.05, 0.02, 0.17], "600 K": [-0.28, -0.16, -0.03, 0.14], "900 K": [-0.48, -0.3, -0.12, 0.1]}, "conductivity_mass_in_electron_masses": {"300 K": [1.2, 1.2, 1.2, 1.5], "600 K": [1.4, 1.4, 1.4, 1.8], "900 K": [1.8, 1.8, 1.9, 2.3]}, "seebeck_mass_in_electron_masses": {"300 K": [1.8, 1.8, 1.8, 1.9], "600 K": [1.8, 1.8, 1.8, 2.0], "900 K": [1.9, 1.9, 2.0, 2.0]}, "highest_power_factor_over_relaxation_time_1e10_W_per_m_K2_s": {"300 K": 8.1, "600 K": 19, "900 K": 28}, "doping_at_that_power_factor_per_cm3": {"300 K": 2e+20, "600 K": 5e+20, "900 K": 7e+20}, "seebeck_coefficient_at_that_power_factor_microvolt_per_K": {"300 K": 146, "600 K": 154, "900 K": 171}, "gap_of_these_bands_eV": 2.1}, "structure": {"cell": {"a": 4.28, "b": 9.634, "c": 12.196, "beta": 110.07}, "sites": [["As", "4e", 0.0992, 0.3075, 0.2342], ["As", "4e", 0.3762, 0.179, 0.0129], ["S", "4e", 0.0569, 0.7061, 0.1224], ["S", "4e", 0.1672, 0.1028, 0.1517], ["S", "4e", 0.3865, 0.6222, 0.9007]], "relaxed_in": "r²SCAN+rVV10", "starting_structure": "a measured one from the Crystallography Open Database"}, "ground_state": {"method": "r²SCAN+rVV10", "program": "dft", "energy_above_hull_meV_per_atom": 0, "magnetic_order": "none"}, "notes_on_the_results": {"notes": ["The bands have a gap of 2.10 eV, against a gap of 2.10 eV without spin–orbit coupling.", "Within 0.3 eV of their top, the valence bands have maxima at the zone-boundary point k = (0.5, 0, 0) (one valley), at the zone-boundary point k = (0.5, 0.5, 0) (one valley, 0.16 eV lower), at Γ (one valley, 0.20 eV lower) and at a point near k = (0.37, 0.13, −0.65) (2 valleys, 0.28 eV lower). Here k is in the reciprocal axes of the conventional cell. Valleys with a barrier of under 15 meV between them count as one. Where two bands cross, the interpolation can make the crossing look like a valley.", "The sums count the calculated bands' states within 1.2 eV of the band edges, with BoltzTraP2's limit on the Fermi function's argument (fd._FD_XMAX) set to 60. For the second set, our script finds the mean squared velocity at each energy in bins of 0.005 meV, on up to eight randomly shifted k-meshes.", "BoltzTraP2 interpolated the bands from 2,044 k-points that symmetry leaves distinct, and misses further points near the edges by about 1 meV. The crystal's lattice planes lie up to 11.5 Å apart, so each k-point near a band edge was put on a line of 16 across the zone, at right angles to those planes. As a check, the sums were repeated with lines of half as many, and with a Fourier series that is smoother from one line to the next, each time with other random shifts. That changes the given tables of Seebeck coefficients and conductivities by 4% or less, with a coefficient's size taken as at least 86 μV/K and at most 500.", "The undoped values hang on the gap, and the coefficient above all on the assumption that electrons and holes have the same relaxation time. At 900 K they hold only for a perfect crystal, since a real one's defects can outnumber so few carriers. At 300 and 600 K so few carriers cross the gap that they aren't given."]}, "run_times": {"this_property": ["r²SCAN single point (20 atoms, 20 k-points): 9 s on 4 vCPUs (AMD EPYC).", "r²SCAN single point (20 atoms, 84 k-points): 10 s on 16 vCPUs (AMD EPYC).", "r²SCAN single point with band energies, 3 runs (20 atoms, 20 k-points): from 6 s (bands at 37 k-points) to 14 s (bands at 72 k-points) on 16 vCPUs (AMD EPYC), summing to 28 s.", "r²SCAN+SOC single point with band energies (20 atoms, 20 k-points, bands at 30 k-points): 54 s on 4 vCPUs (Intel Xeon 6975P-C).", "r²SCAN+SOC single point with band energies, 13 runs (20 atoms, 20 k-points): from 64 s (bands at 99 k-points) to 6.5 min (bands at 178 k-points) on 16 vCPUs, summing to 37 min.", "BoltzTraP2, band interpolation and Boltzmann transport, 3 runs (20 atoms, 22 bands): from 32 s (1,028 irreducible k-points) to 67 s (2,044 irreducible k-points) on 4 vCPUs (AMD EPYC), summing to 2.3 min.", "BoltzTraP2, band interpolation and search for valleys (20 atoms, 22 bands, 450 irreducible k-points): 3 s on 4 vCPUs (AMD EPYC).", "Together these used 10 vCPU-hours."]}}